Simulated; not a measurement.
{"formula": "In4Br7", "space_group": "R-3m", "property": "band gap under pressure", "method": {"name": "r²SCAN+rVV10, from cells of slightly less and more volume with the shape and atoms relaxed, at 0 K", "program": "dft", "known_error": "In our tests of r²SCAN on nine mostly stiff crystals without moments, the gap's dE/d ln V was on average 1.0 eV from the measured one and its dE/dP 7 meV per GPa, though a soft crystal's error per GPa can be many times that."}, "notes": ["The remaining notes are on the crystal's structure and ground state.", "A real form can lie above another if it is made at high pressure or temperature. DFT can also misrank two forms, as r²SCAN puts rutile above anatase, and hcp Co above bcc.", "The gap of a halide in r²SCAN+rVV10 is typically 25 to 35% too narrow, by our tests."], "caution": "Some of these results are doubtful; see the notes after them.", "values": {"gap_slope_with_pressure_meV_per_GPa": -124, "gap_slope_with_log_volume_eV": 1.79, "least_direct_gap_slope_with_log_volume_eV": null, "hydrostatic_bulk_modulus_GPa": 14.5}, "structure": {"cell": {"a": 7.524, "c": 46.01}, "sites": [["In", "3a", 0, 0, 0], ["In", "3b", 0, 0, 0.5], ["In", "6c", 0, 0, 0.0839], ["In", "6c", 0, 0, 0.2091], ["In", "6c", 0, 0, 0.3514], ["Br", "6c", 0, 0, 0.1544], ["Br", "18h", 0.1532, 0.8468, 0.4386], ["Br", "18h", 0.168, 0.832, 0.9664]], "relaxed_in": "r²SCAN+rVV10", "starting_structure": "a measured one from the Crystallography Open Database"}, "ground_state": {"method": "r²SCAN+rVV10", "program": "dft", "energy_above_hull_meV_per_atom": 35, "band_gap_eV": 2.46, "magnetic_order": "none"}, "notes_on_the_results": {"notes": ["With 2% less and more volume (steps of 0.02 in ln V), and the shape and atoms relaxed, the pressure changes by +0.31 and −0.27 GPa, which is a bulk modulus of 14.5 GPa. Each 1% of volume changes a by 0.31% and c by 0.39%.", "The r²SCAN+rVV10 gap changes by −39 meV when squeezed and by +33 meV when stretched, so dE/d ln V is 1.79 eV and dE/dP is −123.9 meV per GPa.", "The least direct gap changes by −38 meV when squeezed and by +26 meV when stretched. Those make no single slope. The squeezed side alone gives a dE/d ln V of 1.89 eV and the stretched side 1.28, and neither counts as a result.", "Its elastic constants didn't settle whether the structure is mechanically stable, and these results are for it with its symmetry kept.", "The remaining notes are on the crystal's structure and ground state.", "Another structure of this formula, one from the Materials Project in space group C2/c, lies 7 meV per atom below the crystal."]}, "run_times": {"this_property": ["r²SCAN+rVV10 relaxation in a fixed cell, 5 runs (22 atoms, 50 k-points): from 9 s (1 step) to 25 s (5 steps) on 16 vCPUs (AMD EPYC), summing to 88 s.", "r²SCAN+rVV10 single point with band energies, 3 runs (22 atoms, 16 k-points, bands at 10 k-points): 8 to 10 s each on 16 vCPUs (AMD EPYC), summing to 26 s.", "Together these used 30 vCPU-minutes."]}}